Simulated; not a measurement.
{"formula": "NbZn2", "space_group": "Fd-3m", "property": "relaxed structure and formation energy", "method": {"name": "r²SCAN", "program": "dft", "known_error": "On alloys and other crystals with few anions or none in our tests, it missed measured formation enthalpies by 0.05 eV per atom and volumes by 1.5% on average. Its competing phases and elements may have used any of our builds. Put on one zero, their energies agreed within 0.13 meV per atom in nine of ten, but about one magnetic run in fifty ended in another state."}, "notes": ["A learned potential took the relaxation's first steps, and DFT finished it. No distortion of lower symmetry was looked for, except any that an order of spins or orbitals brings, so the crystal may be unstable against one.", "The hull is built from a list of measured and predicted phases of these elements, in the same method. Most of those were relaxed by a learned potential and then loosely by DFT, which in a few left the potential's cell as it was.", "In our tests the cohesive energies of 22 transition metals missed by 0.4 eV per atom on average, and a compound carries its elements' errors in proportion.", "The states at the Fermi level are averaged over about 0.1 eV.", "The formation energy is relative to bcc Nb and hcp Zn."], "values": {"formation_energy_eV_per_atom": -0.232, "energy_above_hull_meV_per_atom": 0, "cohesive_energy_eV_per_atom": 3.36, "band_gap_eV": 0.0, "states_at_fermi_level_per_eV_per_atom": 0.38, "unenhanced_sommerfeld_coefficient_mJ_per_K2_per_mol_of_atoms": 0.89, "density_g_per_cm3": 8.41, "volume_Å3_per_atom": 14.72, "magnetic_order": "none", "dimensions_of_bonding": 3, "is_polar": false, "nearest_neighbours_Å": {"Zn–Zn": 2.5, "Nb–Zn": 2.93}, "neighbours": {"Nb": "12 Zn at 2.93 Å and 4 Nb at 3.06 Å", "Zn": "6 Zn at 2.50 Å and 6 Nb at 2.93 Å [icosahedron]"}, "lowest_mixture_of_other_formulas": [{"formula": "NbZn3", "space_group": "Pm-3m", "share_of_atoms": 0.606, "formation_energy_eV_per_atom": -0.203, "structure_is_from": "the Materials Project"}, {"formula": "Nb6Zn7", "space_group": "R-3m", "share_of_atoms": 0.394, "formation_energy_eV_per_atom": -0.204, "structure_is_from": "the Materials Project"}], "energy_above_that_mixture_meV_per_atom": -28}, "measured": ["Measured on NbZn2 (P63/mmc): volume 15.02 Å³/atom (diffraction)."], "structure": {"origin_choice": 2, "cell": {"a": 7.069}, "sites": [["Nb", "8a", 0.125, 0.125, 0.125], ["Zn", "16d", 0.5, 0.5, 0.5]], "relaxed_in": "r²SCAN", "before_relaxation": {"source": "a calculated one from the Open Quantum Materials Database", "space_group": "Fd-3m", "origin_choice": 2, "cell": {"a": 7.115}, "sites": [["Nb", "8a", 0.125, 0.125, 0.125], ["Zn", "16d", 0.5, 0.5, 0.5]]}}, "notes_on_the_results": {"notes": ["Another structure of this formula, a measured one (COD 2310258) in space group P6_3/mmc, is level with the crystal, and has nearly the same volume.", "The relaxed crystal is itself among the listed phases, one built by analogy with a form of NbBe₂.", "No lower state came from starting with parallel spins."]}, "run_times": {"relaxation_and_ground_state": ["The learned potential PET-MAD, first guess at the structure, which DFT may not use (6 atoms): 11 s on 4 vCPUs (AMD EPYC).", "r²SCAN single point, 5 runs (6 atoms): from 4 s (1,024 k-points) to 8 s (7×7×7 k-mesh, spin-polarised, light settings) on 4 vCPUs, summing to 28 s.", "r²SCAN relaxation (6 atoms, 432 k-points, 5 steps): 5 s on 4 vCPUs (AMD EPYC).", "r²SCAN single point with band energies (6 atoms, 8×8×8 k-mesh, bands at 96 k-points): 7 s on 4 vCPUs (AMD EPYC).", "Together these used 3.4 vCPU-minutes."]}}